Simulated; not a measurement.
{"formula": "In2AsP", "space_group": "I-42d", "property": "surface energy and band edges", "of": {"face": "(1 1 0)", "termination": "In2AsP, with In2AsP at 2.12 Å beneath it as cut"}, "method": {"name": "r²SCAN+rVV10 on a slab, with HSE06 for the band edges that are marked so", "program": "dft", "known_error": "In our tests on ten faces, ionisation energies were on average 0.4 eV off in HSE06 and 0.8 in r²SCAN, and up to 1.1 and 1.7 too low (MgO), and seven faces' affinities 0.3 and 0.4 eV off on average, and up to 0.9 and 1.2; the surface energy is untested."}, "notes": ["The cut breaks 4.0 In–As (2.63 Å) and 4.0 In–P (2.55 Å) bonds per nm², for the two new faces together.", "The slab is bare and stoichiometric. A learned potential (PET-OMat) chose its cut and starting positions, from which r²SCAN+rVV10 relaxed it, with its middle held. A reconstruction may have been missed."], "caution": "The crystal's structure or ground state is in some doubt; see the notes after the results.", "structure": {"cell": {"a": 5.984, "c": 11.958}, "sites": [["In", "8d", 0.2606, 0.25, 0.125], ["As", "4a", 0, 0, 0], ["P", "4b", 0, 0, 0.5]], "relaxed_in": "r²SCAN+rVV10", "starting_structure": "a calculated one from the Alexandria database", "slab": {"atoms": 40, "thickness_A": 21.2, "surface_cell": {"a": 7.32, "b": 7.32, "gamma": 109.4}}}, "values": {"surface_energy_J_per_m2": 0.77, "ionisation_energy_eV": 5.24, "electron_affinity_eV": 4.65, "ionisation_energy_hse06_eV": 5.39, "electron_affinity_hse06_eV": 4.48, "gap_at_face_eV": 0.59, "tensile_surface_stress_averaged_over_directions_N_per_m": 0.5, "outer_atoms_move_out_from_slab_middle_A": {"In": -0.45, "As": 0.28, "P": 0.22}}, "ground_state": {"method": "r²SCAN+rVV10", "program": "dft", "energy_above_hull_meV_per_atom": 2, "magnetic_order": "none"}, "notes_on_the_results": {"notes": ["The remaining notes are on the crystal's structure and ground state.", "At its size, the gap in r²SCAN+rVV10 is typically 20 to 40% too narrow, by our tests, and can be under half the real one."]}, "run_times": {"this_property": ["The learned potential PET-OMat, first guess at the structure, which DFT may not use (8 atoms): 9 s on 4 vCPUs (AMD EPYC).", "The learned potential PET-OMat, screening and relaxations of candidate slabs, 3 runs (at most 128 atoms): from 65 s (1 face) to 5.8 min (13 faces) on 16 vCPUs, summing to 8.1 min.", "r²SCAN+rVV10 relaxation in a fixed cell, 6 runs (cell with vacuum): from 28 s (24 atoms, 16 k-points, 4 steps) to 2.0 min (64 atoms, 8 k-points, 7 steps) on 16 vCPUs (AMD EPYC), summing to 6.3 min.", "r²SCAN+rVV10 single point, 10 runs: from 21 s (24 atoms, 25 k-points, cell with vacuum) to 7.8 min (64 atoms, 50 k-points, cell with vacuum) on 16 vCPUs (AMD EPYC), summing to 16 min.", "r²SCAN+rVV10 single point, 5 runs: from 12 s (8 atoms, 128 k-points) to 50 s (24 atoms, 9 k-points, cell with vacuum) on 4 vCPUs (AMD EPYC), summing to 2.6 min.", "r²SCAN+rVV10 single point with band energies, 3 runs (cell with vacuum): from 51 s (32 atoms, 25 k-points, bands at 28 k-points) to 4.0 min (64 atoms, 15 k-points, bands at 22 k-points) on 16 vCPUs (AMD EPYC), summing to 6.0 min.", "r²SCAN+rVV10 single point with band energies, 2 runs (8 atoms, bands at 1 k-point): 8 s (75 k-points) and 10 s (5×5×5 k-mesh) on 4 vCPUs (AMD EPYC).", "HSE06 single point (8 atoms, 75 k-points): 15 s on 16 vCPUs (AMD EPYC).", "HSE06 single point, 3 runs (cell with vacuum): from 5.8 min (24 atoms, 9 k-points) to 47 min (48 atoms, 6 k-points) on 16 vCPUs (AMD EPYC), summing to 59 min.", "Together these used 26 vCPU-hours.", "These runs were for 3 cuts of its faces together."]}}